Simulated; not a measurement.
{"formula": "Pb2HgCl4", "space_group": "C2/m", "property": "refractive index and optical absorption", "method": {"name": "r²SCAN+rVV10 by independent particles, moved to HSE06's gap, without excitons, local fields, phonons or spin–orbit coupling", "program": "dft", "known_error": "In our tests on 54 crystals with direct gaps over 1.2 eV, it missed the refractive index measured below the gap by 3% on average, while Abbe numbers were about a quarter too high, and absorption near the edge was often only half the measured."}, "notes": ["If p, d or f levels of Pb and Hg form a band edge, spin–orbit coupling mixes them, which can shrink the spread between polarisations.", "The onsets share the error of HSE06's gap. In our tests on ten halides of Tl or Pb, HSE06 without spin–orbit coupling missed the measured gap by 0.3 eV on average, either way.", "In our tests on five halides of Tl or Pb, HSE06's gap with the coupling was 0.4 to 1.0 eV narrower than the measured one.", "The remaining notes are on the crystal's structure and ground state.", "Without spin–orbit coupling, the gap in r²SCAN+rVV10 of a halide of Tl or Pb is typically about 10% too narrow.", "With spin–orbit coupling a gap in r²SCAN+rVV10 is usually too narrow, so it needn't be nearer the real one than the gap without."], "caution": "Some of these results are doubtful; see the notes after them.", "structure": {"cell": {"a": 15.706, "b": 4.252, "c": 7.791, "beta": 114.24}, "sites": [["Pb", "4i", 0.228, 0, 0.2398], ["Hg", "2a", 0, 0, 0], ["Cl", "4i", 0.1628, 0, 0.8042], ["Cl", "4i", 0.3572, 0, 0.6136]], "relaxed_in": "r²SCAN+rVV10", "starting_structure": "a calculated one from the Alexandria database"}, "values": {"refractive_index_at_long_wavelengths": 2.13, "electronic_permittivity": 4.54, "refractive_index_at_589_nm": 2.31, "refractive_index_at_589_nm_by_polarisation": {"along b": 2.14, "at 11° from c": 2.16, "at 35° from a": 2.59}, "birefringence_at_long_wavelengths": 0.22, "birefringence_at_589_nm": 0.448, "abbe_number": null, "onset_of_direct_absorption_at_1_per_μm_eV": 2.34, "onset_above_band_gap_eV": 0.02, "onset_of_direct_absorption_at_10_per_μm_eV": 3.32, "direct_absorption_at_589_nm_per_μm": 0, "efficiency_of_an_ideal_solar_cell_0.5_μm_thick_by_direct_absorption_percent": 15.1}, "ground_state": {"method": "r²SCAN+rVV10", "program": "dft", "energy_above_hull_meV_per_atom": 136, "magnetic_order": "none"}, "notes_on_the_results": {"notes": ["Every transition is moved up by 0.29 eV, which makes the least direct gap 2.32 eV, as in HSE06. That is also its band gap.", "The transition across r²SCAN+rVV10's least direct gap, at Γ, is allowed: its Kane energy 2|p|²/m is 3.59 eV, as a mean over polarisations.", "Some polarisation reaches 1 per μm at 2.32 eV, and at 3.45 eV all of them do, a spread of 1.13 eV. The first polarisation lies at 35° from a and the last along b, 90° apart.", "Up to 9 eV, the mean ε₂, smoothed by 0.1 eV, has peaks of 3.4 at 3.7 eV and 7.9 at 6.4 eV.", "The mean index rises by 0.1697 from 656 to 486 nm, for an Abbe number of 7.7, which doesn't count, since the crystal absorbs at or near those wavelengths.", "Sunlight (AM1.5G) offers 8.6 mA/cm² above the band gap of 2.32 eV, of which a film 500 nm thick on a mirror, with no reflection at its front, absorbs 8.1. With only the radiative loss of a perfect absorber with that gap, a film's efficiency would be 15.1%.", "Spin–orbit coupling, which is left out, narrows the least direct gap by 0.30 eV, and may move the onsets by as much. The absorption at 589 nm could then be much stronger."]}, "run_times": {"this_property": ["HSE06 single point with band energies (7 atoms, 48 k-points, bands at 2 k-points): 18 s on 16 vCPUs (Intel Xeon).", "r²SCAN+rVV10 single point with independent-particle optics (7 atoms, 80 k-points, 80 bands, k·p interpolation between the k-points): 68 s on 4 vCPUs (Intel Xeon).", "r²SCAN+rVV10 single point with independent-particle optics (7 atoms, 80 k-points, 1 k-point for the optics, 15 empty bands): 37 s on 4 vCPUs (Intel Xeon).", "Together these used 12 vCPU-minutes."]}}